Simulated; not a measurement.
{"formula": "TlMgRuF6", "space_group": "Cm", "property": "electric field gradients and quadrupole couplings", "method": {"name": "r²SCAN", "program": "dft", "known_error": "In our tests on 74 crystals, none a known magnet or with a U, 83 quadrupole couplings lay typically 10% from the measured ones, but small ones can be far off, and in four salts with nearly degenerate d orbitals Fe's Mössbauer splittings were mostly 1.6 to 3 times too large."}, "notes": ["The gradients are for atoms at rest. Vzz is the tensor's principal value of largest size. A coupling is the size of eQVzz/h, for the isotope's tabulated quadrupole moment Q (Stone, IAEA, INDC(NDS)-0833, 2021). A site's number counts its element's sites in the structure's order.", "Spin–orbit coupling is left out, which can move the gradients at and beside Tl. In our tests it moved some heavy elements' by next to nothing, and Bi's in Bi₂Se₃ by over half.", "We haven't compared a gradient at Tl1 and Tl2 with measurement, so the known error doesn't cover it.", "The gradients are those of the magnetic state, whose order, uneven filling of the orbitals or slight distortion can give a site a gradient or an asymmetry that the structure's symmetry forbids. Where it makes a site's atoms differ, the largest is given. An NQR line leaves out the hyperfine field of that order, which would split it.", "The remaining notes are on the crystal's structure and ground state.", "The magnetic orders were compared without spin–orbit coupling, which is strong on Ru, and can change which is lowest.", "r²SCAN can choose the wrong magnetic order, or give one to a crystal that really has none."], "caution": "Some of these results are doubtful; see the notes after them.", "values": {"sites": {"Tl1": {"Vzz_1e21_V_per_m2": 3.79, "asymmetry": 0.16}, "Tl2": {"Vzz_1e21_V_per_m2": 4.79, "asymmetry": 0.66}, "Mg": {"Vzz_1e21_V_per_m2": -1.13, "asymmetry": 0.52, "Vzz_axis": "towards a neighbouring F", "isotope": "25Mg", "quadrupole_coupling_size_MHz": 5.45, "highest_NQR_line_MHz": 1.56}, "Ru1": {"Vzz_1e21_V_per_m2": -19.8, "asymmetry": 0.15, "isotope": "101Ru", "quadrupole_coupling_size_MHz": 220, "highest_NQR_line_MHz": 65.8}, "Ru2": {"Vzz_1e21_V_per_m2": -21.8, "asymmetry": 0.21, "isotope": "101Ru", "quadrupole_coupling_size_MHz": 243, "highest_NQR_line_MHz": 72.1}, "F1": {"Vzz_1e21_V_per_m2": 2.69, "asymmetry": 0.94}, "F2": {"Vzz_1e21_V_per_m2": 13.1, "asymmetry": 0.39}, "F3": {"Vzz_1e21_V_per_m2": 13.3, "asymmetry": 0.4}, "F4": {"Vzz_1e21_V_per_m2": -2.95, "asymmetry": 0.9}, "F5": {"Vzz_1e21_V_per_m2": 11.3, "asymmetry": 0.12}, "F6": {"Vzz_1e21_V_per_m2": 11.1, "asymmetry": 0.48}, "F7": {"Vzz_1e21_V_per_m2": 11.7, "asymmetry": 0.46}, "F8": {"Vzz_1e21_V_per_m2": 11.0, "asymmetry": 0.3}}}, "structure": {"cell": {"a": 12.689, "b": 7.314, "c": 7.341, "beta": 124.93}, "sites": [["Tl", "2a", 0, 0, 0], ["Tl", "2a", 0.1469, 0, 0.6513], ["Mg", "4b", 0.3222, 0.25, 0.4031], ["Ru", "2a", 0.5723, 0, 0.4066], ["Ru", "2a", 0.5719, 0, 0.9062], ["F", "2a", 0.2604, 0, 0.3618], ["F", "2a", 0.4926, 0, 0.0727], ["F", "2a", 0.6516, 0, 0.74], ["F", "2a", 0.884, 0, 0.4626], ["F", "4b", 0.1862, 0.2909, 0.087], ["F", "4b", 0.1989, 0.3047, 0.4838], ["F", "4b", 0.4496, 0.1981, 0.3347], ["F", "4b", 0.4547, 0.2066, 0.7239]], "relaxed_in": "r²SCAN", "starting_structure": "a calculated one from the Alexandria database"}, "ground_state": {"method": "r²SCAN", "program": "dft", "energy_above_hull_meV_per_atom": 41, "magnetic_order": "antiferromagnetic", "kind_of_order_is_decided_in_this_method": false}, "notes_on_the_results": {"notes": ["Where the asymmetry is near 1, Vzz's sign and axis say little.", "The remaining notes are on the crystal's structure and ground state.", "The crystal's relaxation began in space group Imma with 18 atoms in the primitive cell, and didn't keep that symmetry.", "The magnetic order is undecided, since a start with parallel spins from this structure ends lower.", "Relaxed from the crystal's structure, a start with parallel spins ends as low or lower, so the magnetic order is in doubt.", "Without a U, the gap in r²SCAN of a compound with moments on an open d shell can be several times too narrow."]}, "run_times": {"this_property": ["r²SCAN single point with electric field gradients (36 atoms, 72 k-points, spin-polarised): 1.9 min on 16 vCPUs (Intel Xeon)."]}}